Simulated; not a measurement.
{"formula": "CaV2O6", "space_group": "C2/m", "property": "Seebeck coefficient against doping and temperature", "of": {"carriers": "holes"}, "method": {"name": "Boltzmann equation at a constant relaxation time, on HSE06's bands with spin–orbit coupling, as our own script fitted them to its levels and r²SCAN's", "program": "The DFT code and BoltzTraP2 26.3.1", "known_error": "In our only tests with gaps over 1 eV in r²SCAN, on three oxides and TiCoSb, whose gaps reach 2.2 eV, it fell short of all 14 measured coefficients, typically by a third."}, "notes": ["BoltzTraP2 interpolated the bands from 217 k-points that symmetry leaves distinct, and misses further points near the edges by about 2 meV.", "Each mass is that of one parabolic band with as many holes and the same conductivity or Seebeck coefficient.", "The values without an axis are for grains of all orientations side by side. In so low a symmetry the axes are the conductivity's principal ones, which are found anew at each doping and temperature.", "While one sign of carrier conducts, the coefficient depends on how the relaxation time changes with energy, and not on its length. The second set of values has scattering in proportion to the density of states, which in doped crystals missed measurements by more, nearly always falling short, and sometimes had the wrong sign.", "Doping only moves the Fermi level in the static crystal's bands, which is crude at 10²¹ per cm³. Phonon drag and polarons are left out, and whether the crystal can be so doped or so heated isn't calculated.", "The remaining notes are on the crystal's structure and ground state.", "A crystal with this formula and space group has been made, but this one began from another, predicted structure, and needn't have the same arrangement of atoms.", "In our tests on thirteen oxides of pentavalent V, the gap in r²SCAN was from 13% narrower than the measured one to 30% wider, and more often wider."], "caution": "Some of these results are doubtful; see the notes after them.", "structure": {"cell": {"a": 10.111, "b": 3.636, "c": 7.131, "beta": 103.51}, "sites": [["Ca", "2a", 0, 0, 0], ["V", "4i", 0.2362, 0, 0.6712], ["O", "4i", 0.0901, 0, 0.7282], ["O", "4i", 0.246, 0, 0.3964], ["O", "4i", 0.36, 0, 0.874]], "relaxed_in": "r²SCAN", "starting_structure": "a calculated one from the Alexandria database"}, "values": {"net_doping_per_cm3": [1e+18, 1e+19, 1e+20, 1e+21], "seebeck_coefficient_microvolt_per_K": {"300 K": [800, 602, 405, 213], "600 K": [861, 662, 464, 266], "900 K": [893, 695, 496, 298]}, "seebeck_coefficient_with_scattering_by_density_of_states_microvolt_per_K": {"300 K": [699, 501, 307, 141], "600 K": [827, 628, 431, 241], "900 K": [887, 689, 491, 297]}, "seebeck_coefficient_by_axis_microvolt_per_K": {"best conducting": {"300 K": [790, 592, 395, 216], "600 K": [862, 664, 466, 267], "900 K": [898, 700, 502, 303]}, "second": {"300 K": [804, 606, 408, 207], "600 K": [858, 660, 461, 264], "900 K": [888, 690, 492, 293]}, "third": {"300 K": [813, 614, 416, 218], "600 K": [863, 664, 466, 268], "900 K": [892, 694, 496, 297]}}, "conductivity_over_relaxation_time_1e18_per_ohm_m_s": {"300 K": [0.0053, 0.053, 0.52, 4.9], "600 K": [0.0036, 0.036, 0.36, 3.4], "900 K": [0.0028, 0.028, 0.28, 2.7]}, "conductivity_over_relaxation_time_by_axis_1e18_per_ohm_m_s": {"best conducting": {"300 K": [0.0062, 0.062, 0.61, 5.7], "600 K": [0.0042, 0.042, 0.42, 4.0], "900 K": [0.0034, 0.034, 0.33, 3.3]}, "second": {"300 K": [0.006, 0.06, 0.6, 5.6], "600 K": [0.004, 0.04, 0.4, 3.8], "900 K": [0.0031, 0.031, 0.31, 3.0]}, "third": {"300 K": [0.0036, 0.036, 0.36, 3.5], "600 K": [0.0025, 0.025, 0.25, 2.4], "900 K": [0.002, 0.02, 0.2, 2.0]}}, "fermi_level_below_the_valence_band_top_eV": {"300 K": [-0.17, -0.11, -0.05, 0.02], "600 K": [-0.41, -0.29, -0.17, -0.05], "900 K": [-0.66, -0.48, -0.3, -0.12]}, "conductivity_mass_in_electron_masses": {"300 K": [5.4, 5.4, 5.4, 5.7], "600 K": [7.9, 7.9, 7.9, 8.2], "900 K": [10, 10, 10, 10]}, "seebeck_mass_in_electron_masses": {"300 K": [11, 11, 11, 11], "600 K": [8.6, 8.6, 8.6, 8.3], "900 K": [7.4, 7.4, 7.4, 7.2]}, "highest_power_factor_over_relaxation_time_1e10_W_per_m_K2_s": {"300 K": 22, "600 K": 24, "900 K": 24}, "doping_at_that_power_factor_per_cm3": {"300 K": 1e+21, "600 K": 1e+21, "900 K": 1e+21}, "seebeck_coefficient_at_that_power_factor_microvolt_per_K": {"300 K": 213, "600 K": 266, "900 K": 298}, "gap_of_these_bands_eV": 4.51}, "ground_state": {"method": "r²SCAN", "program": "dft", "energy_above_hull_meV_per_atom": 0, "magnetic_order": "none"}, "notes_on_the_results": {"notes": ["The holes are so heavy that they may hop rather than move in bands, which the calculation assumes.", "The bands are r²SCAN's, corrected by a fit to HSE06's own levels at 55 k-points. Near the edges the fit misses a point that is left out of it by about 5 meV, on average.", "The bands have a gap of 4.51 eV, against a gap of 3.21 eV in r²SCAN with spin–orbit coupling.", "Within 0.3 eV of their top, the valence bands have maxima at the zone-boundary point k = (1, 0, 0) (one valley), at a point near k = (0.29, 0.32, −0.32) (4 valleys, 0.03 eV lower) and at a point near k = (0.01, 0.23, −0.5) (2 valleys, 0.11 eV lower). Here k is in the reciprocal axes of the conventional cell. Valleys with a barrier of under 15 meV between them count as one.", "The highest power factor is sought among the dopings of 10¹⁷ to 10²¹ per cm³ that give the coefficient the carriers' own sign, and leave the Fermi level within 0.5 eV of the gap. At 300, 600 and 900 K it is still rising at one of those limits."]}, "run_times": {"this_property": ["r²SCAN+SOC single point with band energies, 4 runs (9 atoms, 100 k-points): from 9 s (bands at 18 k-points) to 16 s (bands at 97 k-points) on 16 vCPUs (AMD EPYC), summing to 54 s.", "Gaussian-process model of a hybrid's correction to the bands, 3 runs: 2 s each on 4 vCPUs (AMD EPYC), summing to 6 s.", "HSE06+SOC single point with band energies, 2 runs (9 atoms, 50 k-points, light settings): 45 s (bands at 16 k-points) and 46 s (bands at 21 k-points) on 16 vCPUs (AMD EPYC).", "BoltzTraP2, band interpolation and Boltzmann transport (9 atoms, 10 bands, 217 irreducible k-points): 6 s on 4 vCPUs (AMD EPYC).", "BoltzTraP2, band interpolation and search for valleys (9 atoms, 10 bands, 217 irreducible k-points): 3 s on 4 vCPUs (AMD EPYC).", "Together these used 40 vCPU-minutes."]}}